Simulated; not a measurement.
{"formula": "SrSe2F10", "space_group": "C2/c", "property": "electric field gradients and quadrupole couplings", "method": {"name": "r²SCAN+rVV10", "program": "dft", "known_error": "In our tests on 74 crystals, 83 quadrupole couplings of various elements lay typically 10% from the measured ones, and within 25% four times in five, though small ones can be far off."}, "notes": ["The gradients are for atoms at rest. Vzz is the tensor's principal value of largest size. A coupling is the size of eQVzz/h, for the isotope's tabulated quadrupole moment Q (Stone, IAEA, INDC(NDS)-0833, 2021). A site's number counts its element's sites in the structure's order.", "The remaining notes are on the crystal's structure and ground state.", "The gap of a halide in r²SCAN+rVV10 is typically 25 to 35% too narrow, by our tests."], "caution": "Some of these results are doubtful; see the notes after them.", "values": {"sites": {"Sr": {"Vzz_1e21_V_per_m2": 3.8, "asymmetry": 0.95, "Vzz_axis": "at 57° to its shortest bond (to F)", "isotope": "87Sr", "quadrupole_coupling_size_MHz": 28.0, "highest_NQR_line_MHz": 4.31}, "Se": {"Vzz_1e21_V_per_m2": -20.8, "asymmetry": 0.05}, "F1": {"Vzz_1e21_V_per_m2": 23.9, "asymmetry": 0.16}, "F2": {"Vzz_1e21_V_per_m2": 12.9, "asymmetry": 0.34}, "F3": {"Vzz_1e21_V_per_m2": 17.7, "asymmetry": 0.05}, "F4": {"Vzz_1e21_V_per_m2": 15.7, "asymmetry": 0.2}, "F5": {"Vzz_1e21_V_per_m2": 19.9, "asymmetry": 0.06}}}, "structure": {"cell": {"a": 16.661, "b": 4.523, "c": 9.712, "beta": 112.51}, "sites": [["Sr", "4e", 0, 0.0637, 0.25], ["Se", "8f", 0.1533, 0.4407, 0.5654], ["F", "8f", 0.0574, 0.2486, 0.5477], ["F", "8f", 0.0719, 0.4187, 0.8693], ["F", "8f", 0.1092, 0.2809, 0.1559], ["F", "8f", 0.1661, 0.108, 0.462], ["F", "8f", 0.1996, 0.2537, 0.7385]], "relaxed_in": "r²SCAN+rVV10", "starting_structure": "a guess, made by putting other elements into a known structure and scaling its cell"}, "ground_state": {"method": "r²SCAN+rVV10", "program": "dft", "energy_above_hull_meV_per_atom": 0, "magnetic_order": "none"}, "notes_on_the_results": {"notes": ["Where the asymmetry is near 1, Vzz's sign and axis say little."]}, "run_times": {"this_property": ["r²SCAN+rVV10 single point with electric field gradients (26 atoms, 108 k-points): 14 s on 16 vCPUs (AMD EPYC)."]}}